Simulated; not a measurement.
{"formula": "PdBr2", "space_group": "C2/c", "property": "Seebeck coefficient against doping and temperature", "of": {"carriers": "electrons"}, "method": {"name": "Boltzmann equation at a constant relaxation time, on r²SCAN's bands with spin–orbit coupling and without rVV10", "program": "The DFT code and BoltzTraP2 26.3.1", "known_error": "In our tests on 18 doped crystals with gaps under 1 eV in r²SCAN, it missed 76 measured coefficients by 24 μV/K in the median, and nine in ten by under 100."}, "notes": ["BoltzTraP2 interpolated the bands from 507 k-points that symmetry leaves distinct, and misses further points near the edges by about 1 meV.", "Each mass is that of one parabolic band with as many electrons and the same conductivity or Seebeck coefficient. Those are of the electrons alone, and count the undoped crystal's own among them.", "The values without an axis are for grains of all orientations side by side. In so low a symmetry the axes are the conductivity's principal ones, which are found anew at each doping and temperature.", "While one sign of carrier conducts, the coefficient depends on how the relaxation time changes with energy, and not on its length. The second set of values has scattering in proportion to the density of states, which in doped crystals missed measurements by more, nearly always falling short, and sometimes had the wrong sign.", "Doping only moves the Fermi level in the static crystal's bands, which is crude at 10²¹ per cm³. Phonon drag and polarons are left out, and whether the crystal can be so doped or so heated isn't calculated.", "The remaining notes are on the crystal's structure and ground state.", "A real form can lie above another if it is made at high pressure or temperature. DFT can also misrank two forms, as r²SCAN puts rutile above anatase, and hcp Co above bcc."], "caution": "Some of these results are doubtful; see the notes after them.", "structure": {"cell": {"a": 12.845, "b": 3.918, "c": 6.519, "beta": 101.43}, "sites": [["Pd", "4a", 0, 0, 0], ["Br", "8f", 0.1327, 0.188, 0.3019]], "relaxed_in": "r²SCAN+rVV10", "starting_structure": "a measured one from the Crystallography Open Database"}, "values": {"net_doping_per_cm3": [1e+18, 1e+19, 1e+20, 1e+21], "seebeck_coefficient_microvolt_per_K": {"300 K": [-539, -342, -163, -58], "600 K": [-638, -450, -260, -109], "900 K": [-389, -472, -320, -148]}, "seebeck_coefficient_with_scattering_by_density_of_states_microvolt_per_K": {"300 K": [-480, -284, -109, -20], "600 K": [-570, -378, -189, -43], "900 K": [-413, -412, -242, -73]}, "seebeck_coefficient_by_axis_microvolt_per_K": {"best conducting": {"300 K": [-538, -341, -162, -60], "600 K": [-642, -450, -260, -112], "900 K": [-463, -488, -322, -152]}, "second": {"300 K": [-541, -345, -165, -57], "600 K": [-641, -451, -260, -104], "900 K": [-454, -480, -316, -139]}, "third": {"300 K": [-535, -339, -160, -53], "600 K": [-580, -442, -252, -106], "900 K": [120, -308, -313, -148]}}, "conductivity_over_relaxation_time_1e18_per_ohm_m_s": {"300 K": [0.039, 0.39, 3.6, 30], "600 K": [0.034, 0.33, 3.2, 27], "900 K": [0.14, 0.33, 2.8, 24]}, "conductivity_over_relaxation_time_by_axis_1e18_per_ohm_m_s": {"best conducting": {"300 K": [0.071, 0.71, 6.5, 54], "600 K": [0.061, 0.6, 5.8, 50], "900 K": [0.24, 0.58, 5.1, 44]}, "second": {"300 K": [0.039, 0.39, 3.6, 31], "600 K": [0.034, 0.34, 3.3, 28], "900 K": [0.13, 0.33, 2.8, 24]}, "third": {"300 K": [0.008, 0.079, 0.73, 5.4], "600 K": [0.0069, 0.065, 0.63, 5.0], "900 K": [0.052, 0.072, 0.53, 4.4]}}, "undoped_seebeck_coefficient_microvolt_per_K": {"600 K": -418, "900 K": -350}, "undoped_seebeck_coefficient_with_scattering_by_density_of_states_microvolt_per_K": {"600 K": -515, "900 K": -398}, "undoped_seebeck_coefficient_by_axis_microvolt_per_K": {"best conducting": {"600 K": -589, "900 K": -438}, "second": {"600 K": -535, "900 K": -432}, "third": {"600 K": 358, "900 K": 189}}, "undoped_conductivity_over_relaxation_time_1e18_per_ohm_m_s": {"600 K": 0.0056, "900 K": 0.13}, "undoped_conductivity_over_relaxation_time_by_axis_1e18_per_ohm_m_s": {"best conducting": {"600 K": 0.0089, "900 K": 0.22}, "second": {"600 K": 0.0052, "900 K": 0.12}, "third": {"600 K": 0.0028, "900 K": 0.054}}, "undoped_carriers_of_each_sign_per_cm3": {"600 K": 1.3e+17, "900 K": 3.7e+18}, "fermi_level_above_the_conduction_band_bottom_eV": {"300 K": [-0.1, -0.04, 0.04, 0.2], "600 K": [-0.26, -0.14, -0.01, 0.18], "900 K": [-0.34, -0.26, -0.08, 0.14]}, "conductivity_mass_in_electron_masses": {"300 K": [0.72, 0.72, 0.77, 0.94], "600 K": [0.84, 0.84, 0.87, 1.0], "900 K": [0.99, 0.99, 1.0, 1.2]}, "seebeck_mass_in_electron_masses": {"300 K": [1.4, 1.4, 1.5, 2.0], "600 K": [1.6, 1.7, 1.7, 2.0], "900 K": [1.8, 1.8, 1.9, 2.0]}, "highest_power_factor_over_relaxation_time_1e10_W_per_m_K2_s": {"300 K": 11, "600 K": 33, "900 K": 52}, "doping_at_that_power_factor_per_cm3": {"300 K": 5e+20, "600 K": 8e+20, "900 K": 9e+20}, "seebeck_coefficient_at_that_power_factor_microvolt_per_K": {"300 K": -83, "600 K": -123, "900 K": -155}, "with_a_coefficient_of_at_least_100_microvolt_per_K": {"highest_power_factor_over_relaxation_time_1e10_W_per_m_K2_s": {"300 K": 10}, "doping_at_that_power_factor_per_cm3": {"300 K": 3e+20}, "seebeck_coefficient_at_that_power_factor_microvolt_per_K": {"300 K": -100}}, "gap_of_these_bands_eV": 0.77}, "ground_state": {"method": "r²SCAN+rVV10", "program": "dft", "energy_above_hull_meV_per_atom": 21, "magnetic_order": "none"}, "notes_on_the_results": {"notes": ["The undoped crystal's own electrons and holes change the coefficient by 10 μV/K or more up to 10¹⁹ per cm³ at 900 K, and the second set's often at heavier doping and lower temperature too. Those values hang on the gap, and on giving electrons and holes the same relaxation time. r²SCAN usually makes a gap too narrow. HSE06 gives these bands a gap of 1.84 eV.", "The bands have a gap of 0.77 eV, against a gap of 0.77 eV without spin–orbit coupling.", "Within 0.3 eV of their bottom, the conduction bands have minima at a point near k = (0.83, 0, −0.52) (2 valleys). Here k is in the reciprocal axes of the conventional cell. Valleys with a barrier of under 15 meV between them count as one.", "The undoped values hang on the gap, and the coefficient above all on the assumption that electrons and holes have the same relaxation time. At 300 K the gap is too wide for the sums to give them.", "The highest power factor is sought among the dopings of 10¹⁷ to 10²¹ per cm³ that give the coefficient the carriers' own sign, and leave the Fermi level within 0.5 eV of the gap. At 300 K its coefficient is under 100 μV/K in size, so the carriers' own conduction of heat would leave a poor thermoelectric.", "The remaining notes are on the crystal's structure and ground state.", "The crystal lies 21 meV per atom above another structure of this formula, one built by analogy with a form of PdI₂, in space group P2_1/c.", "In our tests on compounds of Rh, Ir, Pd, Pt or Au with oxygen or a halogen, so narrow a gap in r²SCAN+rVV10 was typically 45 to 65% narrower than HSE06's, which may itself be too wide."]}, "run_times": {"this_property": ["r²SCAN single point, 2 runs (6 atoms): 5 s (72 k-points) and 10 s (240 k-points) on 4 vCPUs (AMD EPYC).", "r²SCAN single point with band energies (6 atoms, 128 k-points, bands at 226 k-points): 7 s on 16 vCPUs (AMD EPYC).", "r²SCAN single point with band energies, 2 runs (6 atoms, 128 k-points): 9 s (bands at 40 k-points) and 9 s (bands at 15 k-points) on 4 vCPUs (AMD EPYC).", "r²SCAN+SOC single point with band energies, 4 runs (6 atoms, 128 k-points): from 13 s (bands at 69 k-points) to 23 s (bands at 239 k-points) on 16 vCPUs (AMD EPYC), summing to 65 s.", "BoltzTraP2, band interpolation and Boltzmann transport (6 atoms, 8 bands, 507 irreducible k-points): 24 s on 4 vCPUs (Intel Xeon).", "BoltzTraP2, band interpolation and search for valleys (6 atoms, 8 bands, 507 irreducible k-points): 17 s on 4 vCPUs (Intel Xeon).", "Together these used 24 vCPU-minutes."]}}